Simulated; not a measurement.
{"material": "amorphous SiO₂/largely crystalline HfO₂ with an oxide layer of 75% Rb and 25% Nb", "family": "dipole layers between amorphous silica and largely crystalline hafnia", "design": {"dopant": "Nb", "codopant": "Rb", "share": 75}, "added_cations_1e14_per_cm2": {"Nb": 1.81, "Rb": 5.44}, "method": "Learned potentials made this structure. NEP89 quenched the two films, and PET-MAD relaxed them, and then, with every mass set to 25 u, melted the middle of the stack at 5000 K, held it at 3200 K for 4.5 ps, cooled it to 1400 K in 9 ps and then to 100 K, and relaxed it. r²SCAN at 500 eV (PAW, Γ point, dipole correction) then relaxed it for up to 12 steps, towards 0.12 eV/Å. Atoms tagged 0 stayed where the potentials put them, and those tagged 2 moved as one body. The undoped stacks' and crystalline oxides' values were calculated beforehand in the DFT code, with the same PAW files. A threshold shift is the vacuum step of a blank, which is the same stack with a layer of HfO₂, less this stack's.", "check_against_measurements": "This method missed its check: for six elements, differences between mean shifts were 0.32 V off, where 0.25 was allowed and predicting no change gives 0.44. That supports a large change's direction, and not its size. The other quantities are unchecked. No measured shift was compared for Nb. No measured shift was compared for Rb.", "limits": "There is no silicon channel, gate metal or fixed charge, and the layer was put at the interface by hand. The potentials have no explicit long-range electrostatics. PET-MAD's energies favour large dipoles more than r²SCAN's do, so it probably exaggerates differences between layers. The slab's free faces can set its gap. The melt's height is fixed by an assumed volume for each oxide, which the added thickness mostly repeats.", "note": "This is one small glass. Its step scatters from glass to glass by 0.6 to 1.2 V, depending on the layer, so only the mean of many is a prediction. A state's shares are as the DFT code divides it among the atoms, and another division would give other shares.", "zero_of_the_shifts": "The blank only adds HfO₂ to HfO₂, which should shift nothing, yet its vacuum step lies 0.26 ± 0.05 V from that of the stack with no layer, for an unknown cause. So the zero of these shifts is unsure by about that much, and those from the blank were mostly more negative than the measured ones.", "threshold_shift_of_all_cells_V": {"mean": -1.664, "standard_error": 0.115, "cells": 126, "mean_from_the_stack_with_no_layer": -1.396}, "r2SCAN": {"vacuum_step_hafnia_less_silica_eV": 0.987, "slab_gap_eV": 3.016, "highest_filled_state_shares": {"Si": 0.0, "O": 0.94, "Hf": 0.05, "Rb": 0.01, "Nb": 0.0}, "lowest_empty_state_shares": {"Si": 0.01, "O": 0.35, "Hf": 0.04, "Rb": 0.01, "Nb": 0.6}, "threshold_shift_V": -3.129, "largest_force_left_eV_per_angstrom": 0.071, "dopants": {"Nb": {"effective_coordination_number": 5.19, "oxygen_bond_angstrom": 1.959, "share_of_its_oxygens_on_Si": 0.11, "share_of_its_oxygens_on_Hf": 0.78}, "Rb": {"effective_coordination_number": 5.12, "oxygen_bond_angstrom": 2.857, "share_of_its_oxygens_on_Si": 0.48, "share_of_its_oxygens_on_Hf": 0.52}}, "Si_O_Si_bridges": 46, "oxygens_on_one_Si": 4, "O_O_bonds": 0}, "structure_from_the_learned_potentials": {"cell_angstrom": [10.5, 10.5, 30.0], "elements": "Si Si O O O Si O Si Si O O Si O O Si O O O O O O Si O O Si Si Si Si O O O Si O O O O Si O Si O O O O O Si O O O Si O O Si O Si O O Si O O O Si O Si O O O O O Si O Si O Hf O Hf O O O O O O O O O Hf Hf Hf Hf O O O O O O O Hf Hf Hf O O O O O Hf Hf O O O O Hf O Hf O O O Hf O Hf Hf O Hf O O Hf O O O O Hf Hf Hf O Hf O O O O O Hf O Hf O O O O Rb Nb O O Rb O Rb O O Rb Rb Rb Nb O O", "tags": "1101001110111000010010110100001001100010000000110111110001011111001110111111111111212121212221121122212222212222121221221212122121211121211112221111111111111111", "positions_angstrom": [[10.186, 6.086, 11.972], [5.696, 7.519, 9.688], [6.332, 1.3, 5.408], [3.756, 4.686, 12.03], [5.314, 8.679, 8.616], [4.929, 1.329, 6.262], [4.92, 2.447, 11.237], [7.888, 4.117, 10.774], [0.13, 0.638, 12.797], [9.841, 3.925, 7.135], [6.377, 4.669, 11.121], [7.669, 1.334, 12.297], [1.484, 3.298, 11.608], [1.359, 10.039, 5.655], [8.41, 9.022, 7.602], [3.289, 8.158, 5.835], [5.456, 6.79, 6.631], [9.106, 5.062, 11.381], [3.045, 9.826, 7.848], [9.927, 9.384, 7.173], [4.442, 6.64, 10.206], [8.284, 3.799, 7.597], [2.7, 1.686, 9.996], [7.185, 0.394, 11.041], [10.483, 0.13, 6.3], [9.864, 8.342, 12.348], [7.74, 1.018, 6.182], [6.879, 6.454, 7.326], [4.402, 2.863, 6.342], [0.426, 1.409, 7.17], [0.378, 1.027, 11.18], [3.821, 6.833, 6.614], [3.861, 0.31, 5.572], [5.727, 3.868, 13.464], [9.007, 0.798, 12.993], [8.003, 7.577, 6.997], [0.567, 2.962, 7.561], [3.082, 6.84, 8.092], [1.24, 2.19, 10.444], [7.867, 2.301, 7.169], [8.279, 9.181, 9.194], [9.19, 0.723, 5.429], [6.716, 6.516, 8.945], [3.444, 5.372, 5.988], [4.472, 10.071, 8.621], [1.948, 3.514, 6.987], [6.563, 1.451, 13.488], [4.478, 10.464, 10.162], [2.856, 9.693, 6.217], [9.602, 6.974, 13.248], [8.036, 2.76, 11.617], [3.438, 5.792, 9.243], [6.364, 8.311, 10.902], [6.186, 2.688, 14.526], [8.104, 3.951, 9.189], [0.556, 2.949, 9.179], [3.469, 4.04, 6.937], [10.431, 7.432, 11.063], [7.447, 10.14, 6.964], [0.382, 9.469, 12.815], [5.182, 3.87, 11.946], [3.293, 0.56, 12.4], [2.21, 4.716, 11.581], [1.153, 5.583, 12.464], [3.98, 4.497, 8.442], [5.157, 0.792, 7.795], [2.149, 5.416, 10.118], [0.848, 1.331, 13.97], [3.854, 1.177, 11.1], [7.414, 4.981, 6.901], [7.579, 9.376, 10.666], [8.472, 8.938, 11.923], [7.514, 6.632, 20.393], [3.888, 5.359, 15.825], [7.784, 1.183, 20.279], [0.718, 7.614, 18.899], [2.419, 8.02, 20.852], [4.918, 2.455, 15.51], [0.821, 10.243, 19.181], [0.92, 2.395, 18.828], [9.45, 7.567, 20.932], [2.525, 8.575, 16.854], [2.446, 9.507, 24.583], [7.796, 5.062, 19.082], [2.443, 2.822, 23.058], [4.306, 1.38, 20.34], [5.943, 8.071, 23.063], [2.756, 6.564, 16.951], [4.194, 6.668, 22.577], [8.27, 0.028, 18.671], [9.445, 9.503, 24.588], [7.693, 9.19, 22.771], [2.443, 1.446, 24.53], [5.872, 4.368, 17.304], [3.619, 10.451, 19.156], [4.196, 0.157, 24.155], [7.965, 4.046, 17.124], [0.533, 1.348, 20.521], [2.444, 6.697, 24.533], [0.694, 9.19, 22.768], [0.697, 6.669, 22.576], [2.28, 2.988, 16.475], [0.694, 3.94, 22.765], [5.944, 2.823, 23.058], [7.695, 0.156, 24.156], [2.442, 4.255, 24.584], [7.692, 6.67, 22.577], [9.914, 3.532, 16.918], [4.193, 1.419, 22.574], [7.694, 5.406, 24.156], [0.696, 1.418, 22.572], [9.444, 2.822, 23.057], [2.824, 4.829, 18.1], [5.945, 4.251, 24.587], [8.178, 7.619, 18.79], [4.194, 5.406, 24.159], [7.695, 1.418, 22.573], [9.73, 6.823, 17.434], [0.695, 5.406, 24.156], [9.444, 6.693, 24.531], [9.525, 9.166, 19.302], [4.194, 3.941, 22.77], [9.753, 8.668, 17.064], [9.444, 8.072, 23.062], [7.531, 2.56, 18.651], [4.197, 9.193, 22.766], [9.444, 1.442, 24.526], [9.456, 2.541, 20.915], [2.445, 8.073, 23.061], [2.386, 8.997, 18.829], [0.695, 0.157, 24.154], [5.937, 7.83, 20.88], [4.11, 6.611, 20.511], [2.437, 2.102, 20.966], [5.943, 9.5, 24.592], [3.77, 7.296, 18.641], [9.445, 4.253, 24.585], [0.123, 5.153, 19.097], [6.094, 3.828, 19.318], [5.69, 5.402, 20.45], [0.891, 6.42, 20.521], [5.945, 1.441, 24.525], [7.695, 3.941, 22.768], [5.941, 6.692, 24.533], [7.494, 3.149, 15.332], [9.953, 0.736, 16.418], [4.002, 3.682, 16.85], [4.42, 2.727, 18.665], [8.393, 5.829, 16.352], [2.06, 8.992, 10.5], [5.954, 2.692, 20.952], [6.747, 6.401, 14.308], [0.916, 5.928, 16.575], [9.428, 10.459, 20.888], [0.204, 3.851, 14.434], [3.09, 0.327, 15.036], [5.979, 9.292, 18.032], [0.99, 3.91, 17.893], [6.013, 0.29, 20.35], [2.547, 5.402, 20.722]]}, "structure_after_r2SCAN": {"cell_angstrom": [10.5, 10.5, 30.0], "elements": "Si Si O O O Si O Si Si O O Si O O Si O O O O O O Si O O Si Si Si Si O O O Si O O O O Si O Si O O O O O Si O O O Si O O Si O Si O O Si O O O Si O Si O O O O O Si O Si O Hf O Hf O O O O O O O O O Hf Hf Hf Hf O O O O O O O Hf Hf Hf O O O O O Hf Hf O O O O Hf O Hf O O O Hf O Hf Hf O Hf O O Hf O O O O Hf Hf Hf O Hf O O O O O Hf O Hf O O O O Rb Nb O O Rb O Rb O O Rb Rb Rb Nb O O", "tags": "1101001110111000010010110100001001100010000000110111110001011111001110111111111111212121212221121122212222212222121221221212122121211121211112221111111111111111", "positions_angstrom": [[10.275, 6.085, 11.942], [5.711, 7.529, 9.686], [6.332, 1.3, 5.408], [3.812, 4.672, 12.079], [5.314, 8.679, 8.616], [4.929, 1.329, 6.262], [4.926, 2.429, 11.252], [7.935, 4.108, 10.79], [0.173, 0.645, 12.769], [9.841, 3.925, 7.135], [6.416, 4.624, 11.144], [7.723, 1.31, 12.287], [1.521, 3.27, 11.612], [1.359, 10.039, 5.655], [8.41, 9.022, 7.602], [3.289, 8.158, 5.835], [5.456, 6.79, 6.631], [9.168, 5.072, 11.35], [3.045, 9.826, 7.848], [9.927, 9.384, 7.173], [4.464, 6.635, 10.208], [8.284, 3.799, 7.597], [2.722, 1.692, 10.007], [7.208, 0.376, 11.041], [10.483, 0.13, 6.3], [9.995, 8.345, 12.263], [7.74, 1.018, 6.182], [6.879, 6.454, 7.326], [4.402, 2.863, 6.342], [0.426, 1.409, 7.17], [0.361, 1.048, 11.159], [3.821, 6.833, 6.614], [3.861, 0.31, 5.572], [5.801, 3.8, 13.501], [9.043, 0.732, 12.98], [8.003, 7.577, 6.997], [0.567, 2.962, 7.561], [3.082, 6.84, 8.092], [1.254, 2.18, 10.438], [7.867, 2.301, 7.169], [8.279, 9.181, 9.194], [9.19, 0.723, 5.429], [6.716, 6.516, 8.945], [3.444, 5.372, 5.988], [4.472, 10.071, 8.621], [1.948, 3.514, 6.987], [6.615, 1.389, 13.464], [4.461, 10.433, 10.175], [2.856, 9.693, 6.217], [9.703, 7.002, 13.194], [8.113, 2.737, 11.61], [3.441, 5.8, 9.246], [6.384, 8.307, 10.911], [6.289, 2.599, 14.549], [8.104, 3.951, 9.189], [0.556, 2.949, 9.179], [3.469, 4.04, 6.937], [10.623, 7.417, 11.032], [7.447, 10.14, 6.964], [0.476, 9.481, 12.797], [5.233, 3.828, 11.994], [3.365, 0.567, 12.454], [2.266, 4.671, 11.614], [1.222, 5.555, 12.495], [3.98, 4.497, 8.442], [5.157, 0.792, 7.795], [2.196, 5.379, 10.152], [0.865, 1.382, 13.933], [3.858, 1.16, 11.108], [7.414, 4.981, 6.901], [7.611, 9.368, 10.667], [8.599, 8.918, 11.825], [7.802, 6.376, 20.426], [4.114, 5.261, 15.916], [8.057, 0.931, 20.323], [1.073, 7.348, 18.853], [2.701, 7.765, 20.871], [5.059, 2.317, 15.54], [1.117, 10.002, 19.231], [1.204, 2.203, 18.871], [9.762, 7.301, 20.94], [2.847, 8.395, 16.87], [2.738, 9.21, 24.615], [8.046, 4.814, 19.065], [2.736, 2.526, 23.089], [4.592, 1.134, 20.407], [6.235, 7.775, 23.095], [2.928, 6.39, 17.032], [4.486, 6.371, 22.609], [8.538, -0.222, 18.693], [9.737, 9.206, 24.619], [7.985, 8.893, 22.802], [2.735, 1.15, 24.562], [6.109, 4.179, 17.322], [3.915, 10.24, 19.186], [4.488, -0.14, 24.186], [8.211, 3.809, 17.167], [0.823, 1.105, 20.553], [2.736, 6.4, 24.564], [0.986, 8.893, 22.799], [0.989, 6.372, 22.608], [2.52, 2.831, 16.497], [0.986, 3.643, 22.796], [6.236, 2.527, 23.089], [7.987, -0.141, 24.188], [2.734, 3.958, 24.616], [7.984, 6.373, 22.608], [10.118, 3.2, 16.918], [4.485, 1.122, 22.605], [7.986, 5.11, 24.188], [0.988, 1.121, 22.603], [9.736, 2.526, 23.089], [3.042, 4.629, 18.158], [6.237, 3.954, 24.618], [8.479, 7.37, 18.816], [4.486, 5.11, 24.19], [7.987, 1.122, 22.604], [9.996, 6.607, 17.46], [0.987, 5.109, 24.187], [9.737, 6.397, 24.562], [9.816, 8.948, 19.322], [4.486, 3.644, 22.801], [10.038, 8.447, 17.057], [9.736, 7.776, 23.093], [7.775, 2.304, 18.639], [4.489, 8.896, 22.798], [9.736, 1.146, 24.558], [9.738, 2.28, 20.93], [2.737, 7.776, 23.092], [2.695, 8.781, 18.878], [0.987, -0.14, 24.185], [6.245, 7.564, 20.89], [4.383, 6.354, 20.546], [2.725, 1.839, 20.996], [6.236, 9.204, 24.623], [4.05, 7.075, 18.681], [9.737, 3.956, 24.616], [0.361, 4.934, 19.075], [6.361, 3.575, 19.347], [5.967, 5.152, 20.461], [1.17, 6.175, 20.529], [6.237, 1.144, 24.556], [7.987, 3.644, 22.799], [6.233, 6.395, 24.564], [7.644, 3.015, 15.302], [9.619, 0.478, 16.221], [4.222, 3.546, 16.978], [4.66, 2.529, 18.7], [8.688, 5.567, 16.365], [3.097, 8.442, 12.19], [6.248, 2.436, 20.966], [6.567, 6.204, 14.943], [1.129, 5.657, 16.549], [9.696, 10.202, 20.91], [0.034, 3.881, 14.42], [2.987, 0.401, 15.26], [6.232, 9.011, 18.162], [1.196, 3.662, 17.86], [6.295, 0.03, 20.399], [2.821, 5.155, 20.725]]}, "run_times": ["melt and quench of 2 cells with the learned potential PET-MAD, 64 runs (160 atoms): 2,134 to 6,205 s each on 4 vCPUs (AMD EPYC, Intel Xeon).", "r²SCAN relaxation, 126 runs (160 atoms): 122 to 906 s each on 16 vCPUs (AMD EPYC, Intel Xeon).", "HSE06 single point, 4 runs (160 atoms): 405 to 897 s each on 16 vCPUs (AMD EPYC, Intel Xeon)."]}